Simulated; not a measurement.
{"formula": "Y5Sc4Rh4", "space_group": "I4/m", "property": "Bader charges", "method": {"name": "r²SCAN, with Bader's analysis of the density", "program": "our DFT code", "known_error": "In our tests on over 100 crystals, our DFT code's and VASP's mean charges of an element differed by 0.01 e in the median, and by about 0.3 e at most, in perchlorates, where our DFT code's match a calculation with all the electrons."}, "notes": ["Sites are numbered by element in the order of the structure's list, and are given only where an element's atoms differ by 0.05 e or more.", "A Bader charge is not an oxidation state: in a salt it's usually smaller, and in an alloy it also counts how the atoms share the space.", "Our own script averages the atoms' charges, and gives any maximum of the density on a bond between two like atoms of a non-metal or metalloid to those atoms.", "Electrons between the atoms, as in an electride, count as an atom's unless the density has a maximum there."], "values": {"mean_charges_e": {"Y": 1.33, "Sc": 1.16, "Rh": -2.82}, "charges_of_unlike_sites_e": {"Y1": 0.77, "Y2": 1.47}, "mean_basin_volumes_Å3": {"Y": 19.1, "Sc": 14.3, "Rh": 36.1}}, "structure": {"cell": {"a": 11.964, "c": 4.15}, "sites": [["Y", "2a", 0, 0, 0], ["Y", "8h", 0.3101, 0.3698, 0], ["Sc", "8h", 0.1079, 0.5932, 0], ["Rh", "8h", 0.0756, 0.2576, 0]], "relaxed_in": "r²SCAN", "starting_structure": "a calculated one from the Alexandria database"}, "ground_state": {"method": "r²SCAN", "program": "our DFT code", "energy_above_hull_meV_per_atom": 54, "magnetic_order": "none"}, "run_times": {"this_property": ["Our DFT code, r²SCAN single point with Bader charges (13 atoms, 324 k-points): 19 s on 16 vCPUs (AMD EPYC)."]}}